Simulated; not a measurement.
{"formula": "Cu4FeGe2S7", "space_group": "C2", "property": "magnetic ordering temperature, exchange couplings and magnons", "method": {"name": "r²SCAN fit to collinear orders' energies, with a classical Monte Carlo", "program": "The DFT code and UppASD 6.0.2", "known_error": "On insulators in our tests, it came within a quarter of the measured ordering temperature for 8 of 17, and was mostly too high."}, "notes": ["The couplings are from the energies of collinear orders, with the relaxed crystal held. 10 runs were made, in cells of up to 28 atoms. The k-meshes have 36 to 48 points.", "The Curie–Weiss temperature is much rougher than an ordering temperature, and can have the wrong sign where couplings compete.", "With the same couplings, quantum spins S would have mean-field and Curie–Weiss temperatures (S + 1)/S times as large as these classical ones.", "For Cr, Mn, Fe and Ni, r²SCAN's couplings are about 1.2 to 2.2 times too strong (judging by Alaei et al., arXiv:2504.15764). Classical spins order too low, which partly hides that in the temperature.", "The remaining notes are on the crystal's structure and ground state.", "r²SCAN can choose the wrong magnetic order, or give one to a crystal that really has none."], "caution": "Some of these results are doubtful; see the notes after them.", "values": {"neel_temperature_K": null}, "structure": {"cell": {"a": 11.71, "b": 5.314, "c": 8.343, "beta": 98.54}, "sites": [["Cu", "4c", 0.1424, 0, 0.4332], ["Cu", "4c", 0.2118, 0.5035, 0.1427], ["Fe", "2a", 0, 0.0108, 0], ["Ge", "4c", 0.0753, 0.5198, 0.7167], ["S", "2b", 0, 0.262, 0.5], ["S", "4c", 0.0705, 0.7559, 0.2168], ["S", "4c", 0.1444, 0.2597, 0.9228], ["S", "4c", 0.2171, 0.7514, 0.6445]], "relaxed_in": "r²SCAN", "starting_structure": "a calculated one from the Open Quantum Materials Database"}, "ground_state": {"method": "r²SCAN", "program": "dft", "energy_above_hull_meV_per_atom": 0, "magnetic_order": "antiferromagnetic"}, "notes_on_the_results": {"notes": ["The fit is too poor for any of the figures below to be given as a value. Such a misfit comes from couplings of more than two spins, from orbitals that are filled differently in different orders, or from longer couplings than could be fitted.", "They are fitted to E = −Σ J e·e over pairs of unit vectors, so a positive J favours parallel spins. There are 3 couplings, out to 8.3 Å, which take in those of longer bonds. Of the couplings, 1 is too small to tell from none, and taken as none. The fit misses the energies by 0.99 meV per spin, where those energies span 7.3 meV per spin. The spins are Fe 4.0 μB, by the orders' net moments.", "The chief couplings in meV, each with the first atom's number of such neighbours and how their spins lie: Fe–Fe −2.28 (2 at 5.31 Å, opposed), −0.75 (4 at 6.43 Å, half opposed).", "All of one atom's couplings add up to: Fe +4.57 meV. In such a sum each counts as positive where it favours this order. In the model, parallel spins lie 6.1 meV per spin above this order, with the structure held.", "Cooled in UppASD, the model ends in a spiral or canted state, 0.12 meV per spin below this order. That gain is 5.1% of the cooled state's energy. In that state the Fe–Fe pairs at 6.43 Å that are parallel in this order have a mean cosine of −0.14, and the Fe–Fe pairs at 6.43 Å that are opposed in this order have a mean cosine of −0.19. The gain is under twice what the fit misses its own energies by, so it doesn't show which state is really lower.", "In a classical Monte Carlo (UppASD) the cooled state orders at 3.2 K, against 19 K in mean field. That state isn't the collinear order that was calculated. Its layers or chains are hardly coupled, or their couplings cancel, and a lone layer or chain of such spins never quite orders. So the Monte Carlo's figure is only an estimate: the temperature at which the order spreads across the finite sample that was simulated, or across one of its layers. Whether and where the real crystal orders would depend on its anisotropy and on quantum fluctuations, which are left out. The Curie–Weiss temperature is −29 K.", "The remaining notes are on the crystal's structure and ground state.", "Without a U, the gap in r²SCAN of a compound with moments on an open d shell can be several times too narrow."]}, "run_times": {"this_property": ["r²SCAN single point, 10 runs (28 atoms, spin-polarised): from 34 s (48 k-points) to 79 s (45 k-points) on 16 vCPUs (AMD EPYC), summing to 9.1 min.", "UppASD, classical Heisenberg Monte Carlo temperature scan with the model's ground state (2 spins and 6 couplings per cell, supercells of some thousands of spins): 66 s on 16 vCPUs (AMD EPYC).", "Together these used 2.7 vCPU-hours."]}}